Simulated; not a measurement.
{"film": "Pt", "face": "Pt(111)", "precursor": "Pt(CH3)2(CO)2", "co_reactants": ["N2H4"], "about": "A calculated cycle of thermal atomic layer deposition (ALD), in growth on one face of the film itself, so it says nothing of nucleation on another material. Its values are calculated, and use a measurement only where they say so. The precursor and the process may never have been tried, and volatility wasn't calculated. * marks an adsorbed species, (g) a gas and (s) a solid. Formulas show which atoms are joined, and no multiple bonds.", "caveat": "In rev-vdW-DF2's tests of this slab with Cl, CO and an adatom, a finer k-mesh than the energies' moved an energy of adsorption by up to 0.02 eV (1.5%), a wider cell (where the site was the same) by 0.03 eV (1.7%), and more held layers by 0.04 eV (2.7%), where the percentages are of those energies' mean size.", "series": ["Thermal ALD on Pt(111) with N2H4, in which the metal's precursor changes", "Thermal ALD on Pt(111) from Pt(CH3)2(CO)2, in which the co-reactant changes", "Thermal ALD from Pt(CH3)2(CO)2 and N2H4, in which the film or its face changes"], "conditions": "Pt(CH3)2(CO)2 at 10 Pa for 2 s, then N2H4 at 100 Pa for 10 s, each followed by 5 s in vacuum.", "method": {"slab": "The slab was cut from the crystal at rev-vdW-DF2's lattice (a = 3.954 Å), and is 6.8 Å thick, with its lowest 50% of atoms held.", "dft": "Plane-wave PAW DFT in our DFT code. Each adsorbed fragment and each step was calculated alone on a slab about 11 to 14 Å wide. Learned potentials proposed poses and paths, and rev-vdW-DF2 gave the structures and the adsorbates' harmonic vibrations. r²SCAN+rVV10, optB88-vdW and RPBE are single points on those. optB88-vdW is close kin to rev-vdW-DF2, so their agreement shows little. RPBE has no dispersion, and can leave a molecule unbound on those structures, which acts as a false barrier to its landing, so its kinetics means little for bulky precursors.", "network": "The steps were listed by rule: the loss of each ligand, the scissions of small fragments, chosen transfers of H and of ligands, and the ways to volatile products. A step outside that list may be faster. A metal complex or silane that any of our cycles doses is taken only in the pose in which it lands, even where a step makes it on the face. Some have a form that is lower by 0.2 to about 2 eV, so such a step can be far too slow. No step here joins C* to C2*, which can matter. ", "rates": "Harmonic transition-state theory, on the adsorbates' own modes less a saddle's lowest, with those under 50 cm⁻¹ raised to that, and ideal gases with their full entropy. There's no tunnelling, and equivalent paths count once. Diffusion and a molecule's landing in its adsorbed state are assumed to have no barrier. An atom joins or leaves a solid, with no barrier, as a bare adatom. On a flat face a lone one usually lies well above the solid, so the last ligand may leave more easily at a real step or island. A metal atom can also do so with one of the face's O, as at a kink, and in a further run with one halogen. Either can give etching, which may or may not be real. Where DFT's layers of a compound film's own elements, or of Al or Zn, gather into islands, atoms also pass straight between those and the solids, which can speed etching as well as growth, though a step's values are a lone adatom's. Other atoms first have to leave theirs.", "simulation": "Our own mean-field rate equations, with 15 sites a nm² and nothing fitted to measurements, ran from the clean face for up to 100 cycles. Residues can go on building up for thousands, so even a growth that isn't marked as still changing may later fall, or stop. By-products never return, one with a metal, Si or B but no C or H leaves no faster than its vapour pressure in that functional allows (where it isn't also a reactant, and the calculated solids and 100 Pa of O2 can make it up; RPBE's is often many powers of ten above the others', and can give false etching), and the face keeps its structure. In a cycle, residues stay on top and block the face, and a solid that their chemical potentials favour is only noted. The precursor was also run by itself, on the steps that all its cycles on this face share, and once more with its metal's carbides, nitrides, oxides and phosphides free to grow and one atomic layer of the film within reach. Any carbon of its own can also become graphite, with no barrier, in a third such run, and in no other. In those three its own O, and its N except on a nitride, are crowded as its other fragments are. No other solid has a surface of its own, so the model can miss the growth of an oxide that ends a real window. The cycles ended sooner only where they repeated exactly, or were very slow to integrate. Any others are marked as still changing if their deposit varied by over 5% plus 0.005 atoms a nm² in the last 30, unless they swing. A swing's mean can depend on the time steps. Bare foreign adatoms that are under 1e-20 a site name no solid, unless the face also holds islands of them, or bare carbon chains.", "crowding": "A fragment's binding weakens as in DFT's layers of it, or of one with the same two or more atoms other than H, and steeply beyond the densest, which a small cell can make too sharp for a large ligand. Any other, and NH3, is raised by the layer's spreading pressure times its van der Waals footprint, and if it's volatile by at most its binding. Any attraction in DFT's layers is left out, unless single atoms gather into islands. A gas with a calculated vapour pressure counts as volatile above 1e-4 Pa, a sharp switch that can itself start or stop the growth. Only this cycle's own layers lend their curves, so another cycle on this face may crowd the same fragment differently. A molecule that may lie on top of the layer takes almost no room, so one that evaporates slowly can pile up past a layer. A metal complex's saddle is raised as its reactants are, and any other by the mean of its two sides. There are no hydrogen bonds between unlike species, so NH3 and H2O are hindered too much. In 5678 of our rev-vdW-DF2 calculations of a fragment or a saddle in a layer of another, made after this rule was chosen, the mean rise was 0.52 eV, and 0.80 eV by this rule, whose mean error was 0.50 eV (77% of the rises' mean size). 40% of those layers were of O, CO, Cl or F, and 75% on pure metals. A full layer can jam, since a step's products need their whole size in it, which can give a false lack of growth. Growth can be very sensitive to those sizes: making one residue 7% smaller cut one cycle's a hundredfold, and giving fragments that differ only in H their own sizes, in place of one, moved some onsets by over 200 K, in several functionals alike. The model also assumes that H crowds only H, that bare metal atoms crowd only each other, that a co-reactant's own O, N, halogen, Si, B, Al or Zn species crowd only each other (but for O beside a halide or oxide precursor), and that all the rest crowd each other. In DFT's layers those groups do crowd each other. The assumption stands in for a real layer's defects and for reactions on top of it, so the groups' amounts can add up to more than a real face holds. One further run has a single group."}, "checks_against_measurements": ["This model missed our pass mark against published processes (70% of each outcome right, and temperatures within 50 K, better than guessing their median and 75% in order). So did an earlier version, whose cases guided its changes. It ran at its own doses, on flat faces, and is fitted to no case, but wasn't built blind to any. Growth counted, self-limited or not, at any temperature that the paper tried, unless one foreign solid stayed favoured. The figures are rev-vdW-DF2's. Its new cases are too few for a pass. Of 6 processes that grew the metal, it grew it in 3, but all of those are just old cases with one more dose. In 6 that grew an oxide or a nitride, it grew no metal, but nothing else either. For 7 precursors, its temperatures of decomposition were a mean 219 K from the published ones (42% of the absolute temperature; +162 K with its sign), or 120 K (23%; +40 K) if their carbon can become graphite, against 85 K for guessing their median. Many of the published ones are only upper bounds, and one is disputed. On the old cases, which are no test of the changes, it grew the metal in 19 of the 24 that did (RPBE in 4, and rev-vdW-DF2 in 2 if every adsorbate crowds every other), and wrongly in 3 of the 11 that didn't. It was off by 78 K (16%; +58 K) in 18 lowest reported temperatures of growth, against 47 K for guessing, and by 267 K (50%; +255 K) in 8 of decomposition, or 126 K (24%; +37 K) with graphite, against 86 K. Temperatures outside 50 to 650 °C count as those ends, and without graphite 9 of the 15 precursors didn't decompose below 650 °C. Most of the processes that grew the metal burn the ligands of Ru, Rh or Ir, and none confirms the model's growth from a chloride, or of a silicide or an aluminide.", "The model also missed our pass mark on published processes for Co, Cu, Ni, Pt, W and four nitrides, with no silicide or aluminide among them. They were listed beforehand, but the model was then changed after runs on closely related cycles, and a few weren't calculated. In rev-vdW-DF2 it grew the metal in 13 of 15 that did (7 if every adsorbate crowds every other, and 4 in RPBE), though two of those were only a Cu precursor's own decomposition. The count stayed at 13 until more of nitrogen's steps were added, which made it 14, but that came after these results had been seen, so the gain is no test. It grew the metal in just 2 of 12 more that had been set aside as poorer tests. It grew a conducting nitride in 2 of 10 that did, and only from 450 °C. Of 28 that gave an oxide, another nitride or nothing, it wrongly grew the conductor in 11 (4 with that crowding), and nothing in 14. With O₂ or O₃ as the only co-reactant, all 12 processes of Co, Cu, Ni and W really gave oxides, but it gave the metal in 7. It was off by a mean 122 K (23% of the absolute temperature; +89 K with its sign) in 11 lowest reported temperatures of growth, most of all on the nitrides, against 79 K for guessing their median. In 11 temperatures of decomposition, many only bounds and none on Cu or Ni, it was off by 264 K (51%; +264 K), or 135 K (26%; +84 K) with graphite, against 66 K. Those figures count as 650 °C the 2 that didn't grow below that, and the 7 that didn't decompose (1 with graphite).", "Against the tabulated enthalpies of 26 whole reactions of 12 precursors (halides, carbonyls and RuO₄), for each molecule of precursor, the mean absolute error was 1.57 eV (47% of the mean size) in rev-vdW-DF2, 1.59 (47%) in r²SCAN+rVV10, 1.94 (57%) in optB88-vdW and 1.76 (52%) in RPBE. Every one was too far uphill in every method, so the methods' spread doesn't show this error. VASP repeated three of them in all but RPBE, and was a further 0.05 to 0.36 eV uphill (2% to 13% of the error). In rev-vdW-DF2, 93 differences between them of over 0.3 eV (5.1 on average) were 15% off, and 95% had the right sign. So rev-vdW-DF2 missed our pass mark (0.5 eV and 15%). For 3 that burn two precursors' ligands, the mean absolute error was 5.53 eV (8.9% of the mean size) in rev-vdW-DF2, 4.46 (7.1%) in r²SCAN+rVV10, 5.67 (9.1%) in optB88-vdW and 4.88 (7.8%) in RPBE. So rev-vdW-DF2 missed our pass mark (the same).", "Against 15 barriers of small molecules on Ru, Rh, Ir and NiAl, derived from measurements (three are those of functionals that match molecular beams, one of them RPBE), the mean absolute error was 0.41 eV (46% of the mean size) in rev-vdW-DF2, 0.50 (55%) in r²SCAN+rVV10, 0.35 (39%) in optB88-vdW and 0.16 (18%) in RPBE. On average rev-vdW-DF2 put the 7 from the gas 0.56 eV (77%) too low, the 5 splittings on the surface 0.29 eV (31%) too low and the 3 recombinations 0.28 eV (22%) too high. In rev-vdW-DF2, 29 differences between them of over 0.2 eV (0.87 on average) were 58% off, and 86% had the right sign. So rev-vdW-DF2 missed our pass mark (0.2 eV and 25%, with differences under 50% off and 85% right in sign). RPBE met it. Trends between faces are barely tested. No measured case had a halogen, a precursor or a large ligand, or was on Mo or a silicide.", "Against 9 binding energies of H, O and small molecules on Ru, Rh and Ir, derived from measurements, the mean absolute error was 0.33 eV (29% of the mean size) in rev-vdW-DF2, 0.49 (43%) in r²SCAN+rVV10, 0.33 (29%) in optB88-vdW and 0.29 (25%) in RPBE. In rev-vdW-DF2, all of them were too strong. RPBE's error is mostly that of NH₃ and two alkanes, which it binds too weakly or not at all. In rev-vdW-DF2, 7 differences between them of over 0.2 eV (0.61 on average) were 25% off, and 100% had the right sign. So rev-vdW-DF2 missed our pass mark (0.2 eV and 25%, with differences under 50% off and 85% right in sign). Trends between faces are barely tested. No measured case had a halogen, a precursor or a large ligand, or was on Mo or a compound."], "this_network": {"fragments": 57, "steps": {"with a saddle": 92, "with no saddle on their lowest proposed path": 4, "with an estimated top": 2, "left out for want of a value": 1}, "layers": 16, "left_out": ["CH3OH* → CH3* + OH*"]}, "how_steps_are_given": "Each functional's list is the reaction energy and the barrier (electronic, in eV), and log10 of the rate constant per second at 200, 300 and 400 °C. All are for the bare face, and count from reactants that lie apart, so crowding changes them. A rate is the constant times each reactant's coverage, and a landing's is for one site at its dose's pressure. The bonds and the prefactor are rev-vdW-DF2's, and the prefactor goes with the electronic barrier at 300 °C. The lists of fastest steps rank only scissions, chosen transfers and desorption, and not additions or most other reverse steps, which may be faster.", "cycle": {"simulation": "rev-vdW-DF2's at 100 °C", "outcome": "self-limited growth, with solid C favoured", "its last cycle's balance for each Pt atom, to two figures, without traces but with side reactions, which an endless supply of gas can make huge": "Pt(CH3)2(CO)2(g) + 33000 N2H4(g) → Pt(s) + 0.17 C2H4(g) + 0.11 C2H2(g) + 3000 NHNH(g) + 2 CO(g) + 64000 H2(g) + 30000 N2(g) + 1.4 CH4(g) + 2.2 NH3(g)", "route": "One closed route along that cycle's net flows, for one unit of Pt. Others run beside it, so its net reaction needn't be the balance.", "net": {"reaction": "Pt(CH3)2(CO)2(g) + 1/2 N2H4(g) → Pt(s) + 2 CO(g) + 1/2 N2(g) + 2 CH4(g)", "electronic energy, and free energy at 200, 300 and 400 °C with each gas at 1 bar, in eV": {"rev-vdW-DF2": [-0.89, -2.87, -3.23, -3.59], "r²SCAN+rVV10": [-0.89, -2.87, -3.24, -3.6], "optB88-vdW": [-0.97, -2.95, -3.32, -3.68], "RPBE": [-0.9, -2.88, -3.25, -3.6]}, "agreement": "The functionals agree on the sign at 300 °C, where they differ by up to 0.09 eV, or 3% of its mean size.", "by_other_methods": {"about": "Enthalpy at 298 K, partly from measurement. The gases and the solid's free atoms are in each method, in Gaussians, with rev-vdW-DF2's vibrations. The atoms condense by their elements' measured enthalpies of sublimation (CRC Handbook, 2000), and a compound forms from its elements in rev-vdW-DF2. It has no spin–orbit coupling, whose lowering of a heavy atom would put deposition further downhill. No rate or simulation uses it. Against the tabulated enthalpies of 12 reductions of gaseous halides and oxides by H₂, the mean absolute error was 0.46 eV (20% of the mean size) in ωB97M-V, 0.55 (23%) in ωB97M(2) and 0.35 (15%) in CCSD(T). So ωB97M-V missed our pass mark (0.5 eV and 15%). On the 26 reactions by which the slabs' methods were checked, the mean absolute error was 0.72 eV (21% of the mean size) in ωB97M-V, 0.85 (25%) in ωB97M(2) and 0.32 (9.4%) in CCSD(T). On the 3 that burn ligands, the mean absolute error was 1.68 eV (2.7% of the mean size) in ωB97M-V, 1.68 (2.7%) in ωB97M(2) and 0.32 (2.1%) in CCSD(T) (on the 1 that gave a value). No scored case had Rh or Ir.", "enthalpy_at_25_°C_eV": {"CCSD(T)": -1.93, "ωB97M-V": -2.2, "ωB97M(2)": -1.79}}}, "doses": [{"dose": "Pt(CH3)2(CO)2", "sum": "Pt(CH3)2(CO)2(g) → Pt(s) + 2 CO(g) + 4/3 CH4(g) + 2/3 CH*", "steps": [{"step": "Pt(CH3)2(CO)2(g) → Pt(CH3)2(CO)2*", "rev-vdW-DF2": [-2.74, 0.0, 3.7, 3.6, 3.6], "r²SCAN+rVV10": [-3.23, 0.0, 3.7, 3.6, 3.6], "optB88-vdW": [-2.74, 0.0, 3.7, 3.6, 3.6], "RPBE": [-1.11, 0.0, 3.7, 3.6, 3.6]}, {"step": "Pt(CH3)2(CO)2* → Pt(CH3)2(CO)* + CO*", "rev-vdW-DF2": [-0.3, 0.1, 12.1, 12.3, 12.5], "r²SCAN+rVV10": [-0.38, 0.07, 12.5, 12.7, 12.7], "optB88-vdW": [-0.23, 0.11, 12.0, 12.2, 12.4], "RPBE": [-0.32, 0.09, 12.3, 12.5, 12.6], "bonds_at_the_saddle": "Pt–C 2.56 Å", "log10_prefactor": 13.2}, {"step": "Pt(CH3)2(CO)* → Pt(CH3)2* + CO*", "rev-vdW-DF2": [-0.24, 0.25, 9.9, 10.4, 10.7], "r²SCAN+rVV10": [-0.27, 0.19, 10.6, 11.0, 11.2], "optB88-vdW": [-0.21, 0.23, 10.1, 10.5, 10.9], "RPBE": [-0.26, 0.27, 9.7, 10.2, 10.6], "bonds_at_the_saddle": "Pt–C 2.80 Å", "log10_prefactor": 12.6}, {"step": "Pt(CH3)2* → Pt(CH3)* + CH3*", "note": "Its lowest proposed path had no saddle. Any further barrier is the height of a pose on that path over the lowest one.", "rev-vdW-DF2": [-0.04, 0.41, 8.5, 9.1, 9.6], "r²SCAN+rVV10": [-0.14, 0.34, 9.2, 9.8, 10.2], "optB88-vdW": [-0.01, 0.45, 8.0, 8.8, 9.3], "RPBE": [0.06, 0.61, 6.4, 7.4, 8.2], "log10_prefactor": 12.8}, {"step": "Pt(CH3)* + CO* → Pt(CH3)(CO)*", "rev-vdW-DF2": [0.0, 0.34, 9.2, 9.8, 10.3], "r²SCAN+rVV10": [0.04, 0.36, 9.0, 9.7, 10.2], "optB88-vdW": [-0.04, 0.29, 9.7, 10.3, 10.7], "RPBE": [-0.02, 0.37, 8.9, 9.6, 10.1], "bonds_at_the_saddle": "Pt–C 2.62 Å", "log10_prefactor": 12.8}, {"step": "Pt(CH3)(CO)* → Pt(CO)* + CH3*", "rev-vdW-DF2": [-0.04, 0.45, 7.9, 8.7, 9.2], "r²SCAN+rVV10": [0.0, 0.42, 8.2, 8.9, 9.4], "optB88-vdW": [-0.11, 0.48, 7.6, 8.4, 9.0], "RPBE": [-0.15, 0.61, 6.2, 7.2, 8.0], "bonds_at_the_saddle": "Pt–C 2.16 Å", "log10_prefactor": 12.6}, {"step": "Pt(CO)* → Pt* + CO*", "rev-vdW-DF2": [0.27, 0.58, 6.5, 7.5, 8.3], "r²SCAN+rVV10": [0.17, 0.49, 7.4, 8.3, 9.0], "optB88-vdW": [0.33, 0.62, 6.1, 7.2, 8.0], "RPBE": [0.54, 0.84, 3.7, 5.3, 6.3], "bonds_at_the_saddle": "Pt–C 2.58 Å", "log10_prefactor": 12.7}, {"step": "CO* → CO(g)", "times": "2", "rev-vdW-DF2": [1.92, 1.92, -3.7, -0.2, 2.2], "r²SCAN+rVV10": [2.15, 2.15, -6.1, -2.2, 0.5], "optB88-vdW": [1.82, 1.82, -2.6, 0.7, 2.9], "RPBE": [1.41, 1.41, 1.8, 4.3, 6.0], "log10_prefactor": 16.7}, {"step": "CH3* → CH2* + H*", "times": "2/3", "rev-vdW-DF2": [0.09, 0.7, 5.6, 6.7, 7.5], "r²SCAN+rVV10": [-0.02, 0.63, 6.4, 7.3, 8.0], "optB88-vdW": [0.22, 0.83, 4.2, 5.6, 6.5], "RPBE": [0.28, 0.88, 3.7, 5.2, 6.2], "bonds_at_the_saddle": "C–H 1.54 Å", "log10_prefactor": 12.9}, {"step": "CH2* → CH* + H*", "times": "2/3", "rev-vdW-DF2": [-0.62, 0.18, 12.1, 12.3, 12.4], "r²SCAN+rVV10": [-0.77, 0.08, 13.0, 13.1, 13.1], "optB88-vdW": [-0.5, 0.28, 11.0, 11.3, 11.6], "RPBE": [-0.52, 0.27, 11.2, 11.5, 11.7], "bonds_at_the_saddle": "C–H 1.35 Å", "log10_prefactor": 13.9}, {"step": "CH3* + H* → CH4*", "times": "4/3", "rev-vdW-DF2": [0.12, 0.78, 4.8, 6.3, 7.3], "r²SCAN+rVV10": [0.29, 0.86, 3.9, 5.6, 6.8], "optB88-vdW": [0.03, 0.81, 4.5, 6.1, 7.2], "RPBE": [-0.21, 0.77, 4.9, 6.4, 7.5], "bonds_at_the_saddle": "C–H 1.48 Å", "log10_prefactor": 13.2}, {"step": "CH4* → CH4(g)", "times": "4/3", "rev-vdW-DF2": [0.15, 0.15, 11.4, 11.5, 11.6], "r²SCAN+rVV10": [0.21, 0.21, 10.8, 11.0, 11.1], "optB88-vdW": [0.19, 0.19, 11.0, 11.1, 11.2], "RPBE": [-0.11, 0.0, 13.0, 13.1, 13.1], "log10_prefactor": 12.9}, {"step": "Pt* → Pt(s)", "reaction_energy_eV": {"rev-vdW-DF2": -1.16, "r²SCAN+rVV10": -1.13, "optB88-vdW": -1.11, "RPBE": -1.03}}]}, {"dose": "N2H4", "sum": "1/2 N2H4(g) + 2/3 CH* → 1/2 N2(g) + 2/3 CH4(g)", "steps": [{"step": "N2H4(g) → N2H4*", "times": "1/2", "rev-vdW-DF2": [-1.53, 0.0, 5.2, 5.1, 5.1], "r²SCAN+rVV10": [-1.74, 0.0, 5.2, 5.1, 5.1], "optB88-vdW": [-1.52, 0.0, 5.2, 5.1, 5.1], "RPBE": [-0.76, 0.0, 5.2, 5.1, 5.1]}, {"step": "N2H4* → NH2NH* + H*", "times": "1/2", "rev-vdW-DF2": [-0.03, 0.79, 5.1, 6.2, 7.0], "r²SCAN+rVV10": [-0.27, 0.74, 5.5, 6.6, 7.4], "optB88-vdW": [0.11, 0.86, 4.3, 5.6, 6.5], "RPBE": [0.37, 1.05, 2.3, 3.9, 5.1], "bonds_at_the_saddle": "N–H 1.57 Å", "log10_prefactor": 13.1}, {"step": "NH2NH* → NHNH* + H*", "times": "1/2", "rev-vdW-DF2": [0.38, 0.96, 5.1, 6.6, 7.6], "r²SCAN+rVV10": [0.35, 1.01, 4.5, 6.1, 7.2], "optB88-vdW": [0.43, 1.0, 4.7, 6.2, 7.3], "RPBE": [0.39, 1.01, 4.6, 6.1, 7.2], "bonds_at_the_saddle": "N–H 1.51 Å", "log10_prefactor": 15.0}, {"step": "NHNH* → NHN* + H*", "times": "1/2", "rev-vdW-DF2": [-0.21, 0.72, 7.1, 8.2, 9.0], "r²SCAN+rVV10": [-0.23, 0.79, 6.4, 7.6, 8.5], "optB88-vdW": [-0.2, 0.72, 7.1, 8.2, 9.0], "RPBE": [-0.33, 0.65, 7.8, 8.8, 9.5], "bonds_at_the_saddle": "N–H 1.36 Å", "log10_prefactor": 14.5}, {"step": "NHN* → N2* + H*", "times": "1/2", "rev-vdW-DF2": [-0.96, 0.76, 6.1, 7.5, 8.4], "r²SCAN+rVV10": [-1.05, 0.88, 4.9, 6.5, 7.6], "optB88-vdW": [-0.96, 0.72, 6.6, 7.9, 8.8], "RPBE": [-1.13, 0.59, 7.9, 9.0, 9.7], "bonds_at_the_saddle": "N–H 1.05 Å", "log10_prefactor": 14.2}, {"step": "N2* → N2(g)", "times": "1/2", "rev-vdW-DF2": [0.31, 0.31, 12.4, 12.8, 13.1], "r²SCAN+rVV10": [0.45, 0.45, 10.9, 11.6, 12.1], "optB88-vdW": [0.28, 0.28, 12.8, 13.1, 13.1], "RPBE": [-0.15, 0.0, 13.0, 13.1, 13.1], "log10_prefactor": 15.6}, {"step": "CH* + H* → CH2*", "times": "2/3", "rev-vdW-DF2": [0.62, 0.79, 4.3, 5.8, 6.9], "r²SCAN+rVV10": [0.77, 0.85, 3.5, 5.3, 6.5], "optB88-vdW": [0.5, 0.79, 4.3, 5.9, 6.9], "RPBE": [0.52, 0.79, 4.3, 5.8, 6.9], "bonds_at_the_saddle": "C–H 1.35 Å", "log10_prefactor": 12.8}, {"step": "CH2* + H* → CH3*", "times": "2/3", "rev-vdW-DF2": [-0.09, 0.61, 6.2, 7.5, 8.3], "r²SCAN+rVV10": [0.02, 0.65, 5.7, 7.0, 8.0], "optB88-vdW": [-0.22, 0.61, 6.2, 7.5, 8.3], "RPBE": [-0.28, 0.6, 6.3, 7.5, 8.4], "bonds_at_the_saddle": "C–H 1.54 Å", "log10_prefactor": 12.8}, {"step": "CH3* + H* → CH4*", "times": "2/3", "values": "as above"}, {"step": "CH4* → CH4(g)", "times": "2/3", "values": "as above"}]}]}, "competing_reactions": {"fastest_steps_of_each_reactant_and_ligand": {"Pt(CH3)2(CO)2*": [{"step": "Pt(CH3)2(CO)2* → Pt(CH3)2(CO)* + CO*", "values": "as above"}, {"step": "Pt(CH3)2(CO)2* → Pt(CH3)(CO)2* + CH3*", "rev-vdW-DF2": [-0.27, 0.73, 5.4, 6.6, 7.5], "r²SCAN+rVV10": [-0.44, 0.62, 6.5, 7.6, 8.3], "optB88-vdW": [-0.19, 0.81, 4.5, 5.9, 6.9], "RPBE": [-0.17, 0.99, 2.6, 4.4, 5.6], "bonds_at_the_saddle": "Pt–C 2.30 Å", "log10_prefactor": 13.1}, {"step": "Pt(CH3)2(CO)2* + H* → Pt(CH3)(CO)2* + CH4*", "rev-vdW-DF2": [-0.14, 0.83, 4.7, 6.3, 7.4], "r²SCAN+rVV10": [-0.14, 0.89, 4.0, 5.7, 6.9], "optB88-vdW": [-0.16, 0.85, 4.4, 6.0, 7.2], "RPBE": [-0.38, 0.86, 4.4, 6.0, 7.1], "bonds_at_the_saddle": "Pt–C 2.30 Å, C–H 1.54 Å", "log10_prefactor": 13.6}, {"step": "Pt(CH3)2(CO)2* → Pt(CH3)2(CO)2(g)", "rev-vdW-DF2": [2.74, 2.74, -10.2, -5.3, -1.9], "r²SCAN+rVV10": [3.23, 3.23, -15.4, -9.6, -5.5], "optB88-vdW": [2.74, 2.74, -10.3, -5.3, -1.9], "RPBE": [1.11, 1.11, 7.2, 9.0, 10.3], "log10_prefactor": 18.8}], "N2H4*": [{"step": "N2H4* → 2 NH2*", "note": "Its top isn't a converged saddle, but is held where a learned potential's was.", "rev-vdW-DF2": [-0.7, 0.58, 7.0, 7.9, 8.5], "r²SCAN+rVV10": [-0.93, 0.61, 6.6, 7.6, 8.3], "optB88-vdW": [-0.64, 0.59, 6.9, 7.8, 8.5], "RPBE": [-0.38, 0.77, 4.9, 6.2, 7.1], "log10_prefactor": 13.0}, {"step": "N2H4* → NH2NH* + H*", "values": "as above"}, {"step": "N2H4* → N2H4(g)", "rev-vdW-DF2": [1.53, 1.53, 0.9, 3.6, 5.4], "r²SCAN+rVV10": [1.74, 1.74, -1.3, 1.7, 3.8], "optB88-vdW": [1.52, 1.52, 1.1, 3.7, 5.5], "RPBE": [0.76, 0.76, 9.1, 10.3, 11.1], "log10_prefactor": 17.0}], "CH3*": [{"step": "CH3* → CH2* + H*", "values": "as above"}, {"step": "CH3* → CH3(g)", "rev-vdW-DF2": [2.28, 2.28, -7.2, -3.2, -0.5], "r²SCAN+rVV10": [2.24, 2.24, -6.8, -2.9, -0.2], "optB88-vdW": [2.25, 2.25, -6.9, -3.0, -0.3], "RPBE": [1.75, 1.75, -1.6, 1.4, 3.5], "log10_prefactor": 16.8}], "CO*": [{"step": "CO* → CO(g)", "values": "as above"}, {"step": "CO* → C* + O*", "rev-vdW-DF2": [1.74, 3.55, -25.0, -18.5, -13.9], "r²SCAN+rVV10": [1.47, 3.54, -24.9, -18.4, -13.8], "optB88-vdW": [1.81, 3.63, -25.8, -19.2, -14.5], "RPBE": [2.13, 3.86, -28.3, -21.2, -16.2], "bonds_at_the_saddle": "C–O 1.90 Å", "log10_prefactor": 12.7}]}, "the_precursor_alone": {"about": "One dose and purge of the precursor on the clean face at 400 °C, in rev-vdW-DF2's simulation.", "gases_given_off_less_taken_up_per_nm2": {"CO(g)": 50000, "H2(g)": 35000, "C2H2(g)": 20000, "CH4(g)": 10000, "CH3(g)": 37, "C2H4(g)": 13}, "left_on_each_nm2": {"C*": 3.7, "C2*": 0.81, "CHC*": 0.075}, "one_of_its_routes": "Pt(CH3)2(CO)2(g) → Pt(s) + 1/2 C2H2(g) + 2 CO(g) + 1/2 H2(g) + CH4(g)", "steps": [{"step": "Pt(CH3)2(CO)2(g) → Pt(CH3)2(CO)2*", "values": "as above"}, {"step": "Pt(CH3)2(CO)2* → Pt(CH3)2(CO)* + CO*", "values": "as above"}, {"step": "Pt(CH3)2(CO)* → Pt(CH3)2* + CO*", "values": "as above"}, {"step": "Pt(CH3)2* → Pt(CH3)* + CH3*", "values": "as above"}, {"step": "CO* → CO(g)", "times": "2", "values": "as above"}, {"step": "CH3* → CH2* + H*", "values": "as above"}, {"step": "CH2* → CH* + H*", "values": "as above"}, {"step": "Pt(CH3)* + H* → Pt* + CH4*", "note": "Its top is the highest of several saddles.", "rev-vdW-DF2": [0.35, 0.47, 7.8, 8.8, 9.5], "r²SCAN+rVV10": [0.49, 0.62, 6.2, 7.5, 8.4], "optB88-vdW": [0.21, 0.42, 8.3, 9.2, 9.9], "RPBE": [0.16, 0.35, 9.1, 9.8, 10.4], "bonds_at_the_saddle": "Pt–C 2.13 Å, C–H 1.56 Å", "log10_prefactor": 12.9}, {"step": "CH4* → CH4(g)", "values": "as above"}, {"step": "2 CH* → C2H2*", "times": "1/2", "note": "Its lowest proposed path had no saddle. Any further barrier is the height of a pose on that path over the lowest one.", "rev-vdW-DF2": [0.65, 1.58, -3.9, -0.9, 1.2], "r²SCAN+rVV10": [0.79, 1.68, -5.0, -1.8, 0.4], "optB88-vdW": [0.61, 1.58, -3.9, -0.9, 1.2], "RPBE": [0.66, 1.61, -4.2, -1.2, 0.9], "log10_prefactor": 13.0}, {"step": "C2H2* → C2H2(g)", "times": "1/2", "rev-vdW-DF2": [2.7, 2.7, -10.9, -6.0, -2.6], "r²SCAN+rVV10": [3.07, 3.07, -14.9, -9.3, -5.4], "optB88-vdW": [2.54, 2.54, -9.2, -4.6, -1.4], "RPBE": [1.91, 1.91, -2.5, 0.9, 3.3], "log10_prefactor": 17.7}, {"step": "2 H* → H2*, with no saddle by assumption", "times": "1/2", "note": "Many starts of H2* fell apart as they relaxed on the learned potential PET-MAD, so the simulation lets it split and rejoin with no saddle, beside any path that has one. DFT didn't test that.", "reaction_energy_eV": {"rev-vdW-DF2": 0.86, "r²SCAN+rVV10": 1.13, "optB88-vdW": 0.69, "RPBE": 0.65}}, {"step": "H2* → H2(g)", "times": "1/2", "rev-vdW-DF2": [0.06, 0.06, 11.6, 11.6, 11.5], "r²SCAN+rVV10": [0.08, 0.08, 11.4, 11.4, 11.3], "optB88-vdW": [0.07, 0.07, 11.5, 11.5, 11.4], "RPBE": [-0.04, 0.0, 12.7, 12.4, 12.3], "log10_prefactor": 12.1}, {"step": "Pt* → Pt(s)", "values": "as above"}]}, "by_thermodynamics": {"about": "Each reactant's most favourable overall reaction by itself or with the film, whatever its rate, among the calculated solids and this network's gases, by rev-vdW-DF2's free energy at 300 °C.", "Pt(CH3)2(CO)2": {"reaction": "Pt(CH3)2(CO)2(g) → Pt(s) + 3/2 C(s) + CO2(g) + 3/2 CH4(g)", "electronic energy, and free energy at 200, 300 and 400 °C with each gas at 1 bar, in eV": {"rev-vdW-DF2": [-2.82, -3.36, -3.47, -3.57], "r²SCAN+rVV10": [-2.94, -3.48, -3.59, -3.69], "optB88-vdW": [-2.75, -3.29, -3.4, -3.5], "RPBE": [-2.19, -2.73, -2.84, -2.94]}, "agreement": "The functionals agree on the sign at 300 °C, where they differ by up to 0.75 eV, or 23% of its mean size."}, "N2H4": {"reaction": "N2H4(g) → 2 H2(g) + N2(g)", "electronic energy, and free energy at 200, 300 and 400 °C with each gas at 1 bar, in eV": {"rev-vdW-DF2": [-0.21, -1.88, -2.13, -2.38], "r²SCAN+rVV10": [-0.06, -1.73, -1.98, -2.23], "optB88-vdW": [-0.34, -2.0, -2.25, -2.51], "RPBE": [-0.4, -2.07, -2.32, -2.57]}, "agreement": "The functionals agree on the sign at 300 °C, where they differ by up to 0.34 eV, or 16% of its mean size."}}, "decomposition_in_the_gas": {"method": "Single points in Gaussian bases in our DFT code, on PBE0-D3(BJ) structures, for the single steps that a search with the learned potential OrbMol-v2 found likeliest. Saddles have transition-state theory's rates, and bonds that break without one a ceiling, from rejoining at every collision. The rates are for 10 Pa of the vapour in 100 Pa of N2, and are forward ones alone, so less is lost where the products rejoin. Surfaces, chains and routes of several steps aren't counted, and can be far faster. Against 5 measured rates of silanes' and aluminium alkyls' eliminations at high pressure, the rates were off by a mean factor of 18.1 in ωB97M-V, 19.8 in PBE0-D3(BJ) and 86.0 in r²SCAN-D4. As free-energy barriers, in ωB97M-V, 8 differences between them of over 0.2 eV (0.68 on average) were 29% off, and 100% had the right sign. So ωB97M-V missed our pass mark (tenfold, with differences under 50% off and 85% right in sign). No transition metal's rate was checked, nor the slowing at low pressure. These rates aren't in the simulation.", "Pt(CH3)2(CO)2": {"fastest_at_400_°C": "Pt(CH3)2(CO)2 → Pt(CH3)2(CO) + CO", "log10 of a ceiling on the calculated channels' forward rate per second at 200, 300 and 400 °C": {"ωB97M-V": [2.3, 4.1, 5.1], "PBE0-D3(BJ)": [1.0, 3.3, 4.6], "r²SCAN-D4": [0.5, 3.0, 4.4], "ωB97M(2)": [1.6, 3.6, 4.8], "CCSD(T)": [2.5, 4.2, 5.2]}}, "N2H4": {"fastest_at_400_°C": "N2H4 → 2 NH2", "doubts": ["The total lacks N2H4 → NHNH + H2, which has no rate but may be faster."], "log10 of a ceiling on the calculated channels' forward rate per second at 200, 300 and 400 °C": {"ωB97M-V": [-16.7, -11.6, -8.0], "PBE0-D3(BJ)": [-16.1, -11.1, -7.6], "r²SCAN-D4": [-13.5, -9.0, -5.9], "ωB97M(2)": [-16.8, -11.7, -8.1], "CCSD(T)": [-15.6, -10.7, -7.3]}}}}, "simulated_growth": {"about": "Simulated every 25 °C. Growth is the metal's atoms a nm² in the last cycle, and counts from 0.15. It's unlimited, as in chemical vapour deposition, if it's over 30 or if a dose of the precursor by itself still deposits over a quarter as much after 200 to 1,900 s of it, on the shared steps, which lack any traps or routes that this cycle's add. That deposit may then still be changing, by tenfold or more. What one reactant deposits otherwise is named at about that share, and etching is a net loss of the metal. Such rates assume an endless supply of gas. Self-limited growth needn't be saturated, since the cycle may clear the residues that stop a reactant by itself. A window is where growth is self-limited, the metal's share of the deposit is within 9 at.% of the film's, the precursor doesn't go on depositing with its residues, and no foreign solid is named. One is named only if it's favoured at the end of every dose (in unlimited growth, of the precursor's), among the elements and the incomplete set of compounds, nearly all binary, that were calculated. The face also has to hold over one atom a nm² of each of its foreign elements, even if only in whole ligands, so a solid may be favoured within a window too. Of several, the one that gains most for each of its atoms is named, though another may be more stable. Wherever growth passed those tests as self-limited, up to five cycles were also run with the precursor's dose 100 times as long, and likewise with that of any co-reactant with Al or Zn. The precursor's part of a deposit is its metal, and that co-reactant's is all the rest. Unless that part was then under 4.5 atoms a nm², or under 7.5 times the usual growth, whole runs followed with the dose 10 and 100 times as long, and one that swings gives its mean. A rise from one length to the next is steep if each usual dose's length adds over 0.15 atoms a nm², and over a quarter of the usual growth. Growth doesn't count as self-limited where that part passes 45 atoms a nm² (80 for the precursor on a metal, with a co-reactant of Si or B, or with one of Al or Zn where the precursor alone deposits under 0.15) with or after a steep rise, even if it then levels off. Where the hundredfold dose gave under 45, but over 13.5 and over 22.5 times the usual growth, a dose 1,000 times as long was run too, which counts only if its own rise is steep. All those runs start from the clean face, which a longer dose can poison sooner, so a rise can be missed. The amounts are given up to 400 °C, and not for the further runs. All four functionals put every checked deposition from a halide, a carbonyl or RuO4 too far uphill, by about half of its enthalpy's mean size, so a lack of growth, or etching, may be false even where they agree.", "doubt": "The precursor's carbon has no sink in the model's main runs, so any that stays shuts the face, and limits the growth by assumption. A lack of deposition by the precursor alone, or a window's upper end, is therefore no sign that it's stable. In the other limit, if its carbon can also become graphite with no barrier, which may be too easy, the precursor alone first goes on depositing at 125 °C in rev-vdW-DF2. Only bare C atoms and chains become graphite, so any other fragments can jam the face, and delay that by over 100 K.", "rev-vdW-DF2": {"outcomes": {"50 to 125 °C": "self-limited growth, with solid C favoured", "150 °C": "growth, with solid C favoured; the deposit rises steeply with a longer dose of Pt(CH3)2(CO)2, to several layers", "175 to 650 °C": "unlimited growth, with solid C favoured"}, "°C": [100, 150, 200, 250, 300, 350, 400], "Pt in a cycle": [0.87, 45, 400, 2500], "Pt from the precursor alone, with no sink for its carbon": [0.071, 1.4, 34, 380, 2500], "Pt from the precursor alone, if its residues can form solids, and its carbon graphite, with no barrier": [0.071, 1.4, 38, 430, 3200, 17000, 66000], "atoms a nm² in a cycle with longer doses of Pt(CH3)2(CO)2": {"125 °C": {"times as long": [1, 10, 100], "Pt": [2.9, 6.7, 36]}, "150 °C": {"times as long": [1, 10, 100], "Pt": [24, 190]}}, "still_changing_in_the_last_cycle": "50 °C", "C left in broken ligands by its first dose": [10, 11, 11, 11, 9.7]}, "r²SCAN+rVV10": {"outcomes": {"50 to 100 °C": "self-limited growth, with solid C favoured", "125 to 650 °C": "unlimited growth, with solid C favoured"}, "°C": [100, 150, 200, 250, 300, 350, 400], "Pt in a cycle": [1.2, 4.5, 18, 140, 870, 2000], "Pt from the precursor alone, with no sink for its carbon": [0.077, 1.4, 6.0, 92, 670, 1900], "Pt from the precursor alone, if its residues can form solids, and its carbon graphite, with no barrier": [0.078, 1.5, 17, 190, 1600, 10000, 52000], "still_changing_in_the_last_cycle": "75 °C", "C left in broken ligands by its first dose": [7.0, 12, 11, 11, 12, 10, 9.3]}, "optB88-vdW": {"outcomes": {"50 to 100 °C": "self-limited growth, with solid C favoured", "125 to 150 °C": "growth, with solid C favoured; the deposit rises steeply with a longer dose of Pt(CH3)2(CO)2, to several layers", "175 to 650 °C": "unlimited growth, with solid C favoured"}, "°C": [100, 150, 200, 250, 300, 350, 400], "Pt in a cycle": [1.3, 29, 140, 990, 5900, 22000], "Pt from the precursor alone, with no sink for its carbon": [0.12, 3.1, 85, 940, 5900, 22000], "Pt from the precursor alone, if its residues can form solids, and its carbon graphite, with no barrier": [0.12, 3.2, 92, 1000, 6800, 32000, 90000], "atoms a nm² in a cycle with longer doses of Pt(CH3)2(CO)2": {"75 °C": {"times as long": [1, 10, 100], "Pt": [0.56, 1.2, 5.6]}, "100 °C": {"times as long": [1, 10, 100], "Pt": [1.3, 5.4, 26]}, "125 °C": {"times as long": [1, 10, 100], "Pt": [6.8, 32, 140]}, "150 °C": {"times as long": [1, 10, 100], "Pt": [29, 94, 610]}}, "still_changing_in_the_last_cycle": "50 °C", "C left in broken ligands by its first dose": [11, 11, 11, 11, 9.9, 6.0]}, "RPBE": {"outcomes": {"50 to 75 °C": "no growth of Pt, with solid C favoured", "100 to 650 °C": "unlimited growth, with solid C favoured"}, "°C": [100, 150, 200, 250, 300, 350, 400], "Pt in a cycle": [0.19, 0.99, 4.9, 68, 100, 380, 1100], "Pt from the precursor alone, with no sink for its carbon": [0.14, 0.5, 1.5, 34, 100, 380, 1100], "Pt from the precursor alone, if its residues can form solids, and its carbon graphite, with no barrier": [0.14, 1.8, 22, 180, 840, 4500, 22000], "still_changing_in_the_last_cycle": "150 to 175 °C", "C left in broken ligands by its first dose": [4.7, 4.4, 3.9, 6.0, 3.0, 3.1, 3.2], "at_75_°C_where_the_cycles_give_no_growth": {"left_on_each_nm2": {"CH*": 4.7, "N*": 2.0, "NH*": 0.49}, "most_limiting_step": "2 CH* → C2H2*, in the dose and purge of Pt(CH3)2(CO)2. Its barrier on the bare face is 1.61 eV. Made ten times faster both ways, it raises the growth a few cycles later from 0.051 to 0.16, the most of 17 tried that pile up no residue. Over the last 20 of 200 more cycles the mean growth is 0.17 with that haste, and 0.051 without."}}, "rev-vdW-DF2, if every adsorbate crowds every other": {"50 °C": "no growth of Pt, with solid C favoured", "75 to 100 °C": "unlimited growth, with solid C favoured", "125 to 150 °C": "self-limited growth, with solid C favoured", "175 °C": "growth, with solid C favoured; the deposit rises steeply with a longer dose of Pt(CH3)2(CO)2, to several layers", "200 to 650 °C": "unlimited growth, with solid C favoured"}}, "one_simulated_cycle": {"about": "Cycle 100 of rev-vdW-DF2's simulation at 100 °C, on each nm². Only the largest amounts are given.", "doses": [{"dose": "Pt(CH3)2(CO)2", "gases_given_off_less_taken_up": {"CO(g)": 1.7, "Pt(CH3)2(CO)2(g)": -0.87, "CH4(g)": 0.86, "H2(g)": 0.42, "C2H2(g)": 0.099}, "left_after_its_purge": {"CH2C*": 4.4, "NH*": 1.8, "CH3C*": 0.92, "CH*": 0.38, "N*": 0.15, "H*": 0.074}}, {"dose": "N2H4", "gases_given_off_less_taken_up": {"H2(g)": 55000, "N2H4(g)": -29000, "N2(g)": 26000, "NHNH(g)": 2600, "NH3(g)": 1.9, "CH4(g)": 0.38, "C2H4(g)": 0.15}, "left_after_its_purge": {"CH2C*": 4.4, "NH*": 1.9, "CH3C*": 0.81, "N*": 0.1, "H*": 0.1}}]}, "simulated_window_up_to_400_°C": {"rev-vdW-DF2": "none", "r²SCAN+rVV10": "none", "optB88-vdW": "none", "RPBE": "none", "agreement": "No functional has one.", "rev-vdW-DF2, if every adsorbate crowds every other": "none", "rev-vdW-DF2, if the steps whose tops weren't found have no barrier": "none", "self-limited growth, without the window's other conditions": {"rev-vdW-DF2": "50 to 125 °C", "r²SCAN+rVV10": "50 to 100 °C", "optB88-vdW": "50 to 100 °C", "RPBE": "none"}}}